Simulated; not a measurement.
{"formula": "DyHg3", "space_group": "P6_3/mmc", "property": "orbital make-up of the electronic states", "method": {"name": "r²SCAN, with Löwdin's projections of the states", "program": "our DFT code", "known_error": "In our tests on 61 crystals, our DFT code and VASP agreed within 0.05 eV on a centre and 1 point on a share nine times in ten, but another choice of orbitals often changes a share by 10 to 60% of itself, and typically moves a centre by 0.1 eV, or by 0.3 for an early metal's d and 0.7 for a metal's p."}, "notes": ["Our DFT code projects the states on free atoms' orbitals, made orthogonal by Löwdin's method, and our own script averages over energy, so counts and shares are approximate.", "A shell's centre is the mean energy of the middle 80% of its filled states, over all its element's atoms, and its marks are the means around their 10% and 90% points. Its count includes its share of the bonds, so a formally empty shell has one too.", "Energies are from the Fermi level, and states are counted down to −17 eV. A shell may have gaps between its marks, so its centre is a mean and needn't be a level. Weight in a distant band can pull a mark far out, and the centre too.", "Densities of states are of both spins, and are converged to about 5%, except beside narrow peaks and in dips. Those at the Fermi level are averaged over about 0.1 eV, so beside a steep edge they take in its tail.", "The d shell of Dy is wide enough to take in part of the neighbours' states, so its weight in the filled states and at the Fermi level can be too high.", "These states are calculated without spin–orbit coupling, which would split Hg 5d.", "The remaining notes are on the crystal's structure and ground state.", "Dy is calculated as trivalent, with its 4f electrons held in the core, so their moment and levels are left out. Its PAW file is pslibrary's, regenerated with an added f projector that was set by agreement with VASP.", "The ground state's values with spin–orbit coupling are our DFT code's without it, plus the changes that VASP finds in r²SCAN, since our DFT code can't add it with our PAW files that hold 4f electrons in the core."], "caution": "Some of these results are doubtful; see the notes after them.", "values": {"filled_shells": {"Dy 5d": {"electrons_per_atom": 2.8, "centre_eV": -2.46, "lower_mark_eV": -7.5, "upper_mark_eV": -0.2}, "Hg 5d": {"electrons_per_atom": 9.9, "centre_eV": -7.74, "lower_mark_eV": -8.5, "upper_mark_eV": -6.9}}, "states_at_the_fermi_level_per_eV_per_atom": 0.45, "mean_states_per_eV_per_atom_in_ranges_from_the_fermi_level": {"−1.5 to 0 eV": 0.44, "−0.3 to 0 eV": 0.5, "0 to 0.3 eV": 0.48, "0 to 1.5 eV": 0.46}, "shares_at_the_fermi_level_percent": {"Dy 5d": 57, "Hg 5d": 3, "the rest": 40}, "states_at_the_fermi_level_per_eV_per_atom_of_its_element": {"Dy 5d": 1.03, "Hg 5d": 0.02}}, "structure": {"cell": {"a": 6.589, "c": 4.928}, "sites": [["Dy", "2c", "1/3", "2/3", 0.25], ["Hg", "6h", 0.8339, 0.6678, 0.25]], "relaxed_in": "r²SCAN", "starting_structure": "a calculated one from the Materials Project"}, "ground_state": {"method": "r²SCAN", "program": "our DFT code", "energy_above_hull_meV_per_atom": 0, "magnetic_order_without_4f_moments": "none"}, "notes_on_the_results": {"notes": ["Within 1.5 eV of the Fermi level the density of states, per eV and atom and averaged over about 0.1 eV, is highest (0.59) at +0.30 eV. Within 1.5 eV of the Fermi level it is lowest (0.24) at the lower end of that range.", "The rest of the states lies in shells that aren't named, such as most elements' outer s, or in no orbital, as between the atoms. At the Fermi level it is so large that the named shells are a poor description. Most metals' empty p shells aren't projected on, so their neighbours' counts and shares take in part of that weight."]}, "run_times": {"this_property": ["Our DFT code, r²SCAN single point with density of states (8 atoms, 252 k-points, 1,872-point k-mesh for the density of states): 49 s on 4 vCPUs (AMD EPYC)."]}}